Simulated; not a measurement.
{"formula": "C12H9GdN2O8", "space_group": "Cc", "property": "orbital make-up of the electronic states", "method": {"name": "r²SCAN+rVV10, with Löwdin's projections of the states", "program": "our DFT code", "known_error": "In our tests on 61 crystals, our DFT code and VASP agreed within 0.05 eV on a centre and 1 point on a share nine times in ten, but another choice of orbitals often changes a share by 10 to 60% of itself, and typically moves a centre by 0.1 eV, or by 0.3 for an early metal's d and 0.7 for a metal's p."}, "notes": ["Our DFT code projects the states on free atoms' orbitals, made orthogonal by Löwdin's method, and our own script averages over energy, so counts and shares are approximate.", "A shell's centre is the mean energy of the middle 80% of its filled states, over all its element's atoms, and its marks are the means around their 10% and 90% points. Its count includes its share of the bonds, so a formally empty shell has one too.", "r²SCAN puts Gd's filled 4f states about 3 eV too high, and its empty ones too low.", "Energies are from the valence-band top, and states are counted down to −12 eV. A shell may have gaps between its marks, so its centre is a mean and needn't be a level. Weight in a distant band can pull a mark far out, and the centre too.", "The shares of the highest filled and the lowest empty state are means over any states that are degenerate with them. Those within 0.3 eV can differ, since a flatter band nearby can outweigh that state.", "The rest of the states lies in shells that aren't named, such as most elements' outer s, or in no orbital, as between the atoms. Most metals' empty p shells aren't projected on, so their neighbours' counts and shares take in part of that weight.", "The d shell of Gd is wide enough to take in part of the neighbours' states, so its weight in the filled states can be too high.", "These states are calculated without spin–orbit coupling, which would split Gd 4f.", "The remaining notes are on the crystal's structure and ground state.", "The gap in r²SCAN+rVV10 is typically 20 to 30% too narrow, by our tests.", "r²SCAN+rVV10 can choose the wrong magnetic order, or give one to a crystal that really has none."], "caution": "Some of these results are doubtful; see the notes after them.", "values": {"filled_shells": {"N 2p": {"electrons_per_atom": 3.5, "centre_eV": -4.44, "lower_mark_eV": -9.3, "upper_mark_eV": -1.5}, "H 1s": {"electrons_per_atom": 0.5, "centre_eV": -6.75, "lower_mark_eV": -9.8, "upper_mark_eV": -4.1}, "Gd 5d": {"electrons_per_atom": 1.2, "centre_eV": -4.19, "lower_mark_eV": -7.9, "upper_mark_eV": -1.7}, "Gd 4f": {"electrons_per_atom": 7.1, "centre_eV": -3.14, "lower_mark_eV": -3.3, "upper_mark_eV": -2.7}, "C 2p": {"electrons_per_atom": 2.4, "centre_eV": -5.52, "lower_mark_eV": -10.0, "upper_mark_eV": -1.3}, "O 2p": {"electrons_per_atom": 4.8, "centre_eV": -4.06, "lower_mark_eV": -8.1, "upper_mark_eV": -1.4}}, "shares_within_0.3_eV_of_the_valence_band_top_percent": {"C 2p": 64, "O 2p": 32, "N 2p": 2, "the rest": 1}, "shares_within_0.3_eV_of_the_conduction_band_bottom_percent": {"C 2p": 57, "N 2p": 30, "O 2p": 6, "Gd 5d": 2, "Gd 4f": 1, "the rest": 4}, "shares_of_the_highest_filled_state_percent": {"C 2p": 64, "O 2p": 33, "the rest": 2}, "shares_of_the_lowest_empty_state_percent": {"C 2p": 54, "N 2p": 30, "O 2p": 9, "Gd 5d": 2, "Gd 4f": 2, "the rest": 4}, "other_spins_edge_below_the_valence_band_top_eV": 0.0, "other_spins_edge_above_the_conduction_band_bottom_eV": 0.01, "top_and_bottom_have_opposite_spins": false}, "structure": {"cell": {"a": 17.571, "b": 10.232, "c": 7.278, "beta": 97.23}, "sites": [["N", "4a", 0, 0.0906, 0], ["N", "4a", 0.0276, 0.3217, 0.8662], ["H", "4a", 0.1172, 0.2152, 0.4132], ["H", "4a", 0.1102, 0.4042, 0.2329], ["H", "4a", 0.2054, 0.0943, 0.8815], ["H", "4a", 0.2281, 0.4547, 0.8023], ["H", "4a", 0.2386, 0.1379, 0.3235], ["H", "4a", 0.2594, 0.2243, 0.1585], ["H", "4a", 0.2823, 0.1988, 0.739], ["H", "4a", 0.3355, 0.0784, 0.7273], ["H", "4a", 0.488, 0.2645, 0.0255], ["Gd", "4a", 0.3944, 0.2397, 0.4553], ["C", "4a", 0.0131, 0.1415, 0.5025], ["C", "4a", 0.0361, 0.4449, 0.8118], ["C", "4a", 0.0691, 0.1057, 0.9421], ["C", "4a", 0.0837, 0.1301, 0.441], ["C", "4a", 0.0884, 0.2419, 0.8962], ["C", "4a", 0.107, 0.4965, 0.7826], ["C", "4a", 0.1139, 0.0065, 0.4123], ["C", "4a", 0.1639, 0.2898, 0.8805], ["C", "4a", 0.1711, 0.4191, 0.8189], ["C", "4a", 0.399, 0.4684, 0.1139], ["C", "4a", 0.465, 0.0241, 0.7798], ["C", "4a", 0.4734, 0.472, 0.0345], ["O", "4a", 0.1811, -0.0001, 0.3487], ["O", "4a", 0.2256, 0.2186, 0.9227], ["O", "4a", 0.2682, 0.2142, 0.2935], ["O", "4a", 0.3077, 0.1472, 0.6511], ["O", "4a", 0.36, 0.4279, 0.6096], ["O", "4a", 0.3808, 0.3626, 0.185], ["O", "4a", 0.4035, 0.0267, 0.3243], ["O", "4a", 0.4688, 0.1355, 0.7096]], "relaxed_in": "r²SCAN+rVV10", "starting_structure": "a measured one from the Crystallography Open Database"}, "ground_state": {"method": "r²SCAN+rVV10", "program": "our DFT code", "energy_above_hull_meV_per_atom": 171, "magnetic_order": "ferromagnetic", "kind_of_order_is_decided_in_this_method": false}, "notes_on_the_results": {"notes": ["What a shell has below the lowest energy that is counted, as in the 2s bands of N, O and F, is left out, so its count can be short. That limit may run through a band here, so the marks and centres of C 2p may depend on it.", "The remaining notes are on the crystal's structure and ground state.", "The magnetic order is undecided, since the lowest states are too close to rank with confidence."]}, "run_times": {"this_property": ["Our DFT code, r²SCAN+rVV10 single point with density of states (64 atoms, 36 k-points, 392-point k-mesh for the density of states, spin-polarised): 16 min on 16 vCPUs (AMD EPYC)."]}}